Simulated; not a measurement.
{"material": "amorphous Hf₅₄Sr₄₆ oxide", "nominal_atomic_percent": {"Hf": 21.26, "O": 60.63, "Sr": 18.11}, "how_its_cells_were_made": "The learned potential PET-MAD-S 1.6 cooled 6 melts of about 99 atoms (starting temperature 4300 to 4500 K) at 94 to 99 K/ps, with its pressure corrected to DFT's, to 45% of their starting temperature, and then to 300 K in a few ps. VASP, in r²SCAN+rVV10 without spin, then relaxed each glass's atoms and volume at 0 K. Springs kept the hot anions from pairing. So fast a quench leaves more disorder than a real glass has, and the composition may really crystallise or unmix.", "cell": "Number 5 of 6. One cell's values scatter about the glass's.", "atoms_in_the_cell": {"Hf": 21, "O": 60, "Sr": 18}, "structure": {"method": "A learned potential's quench, last relaxed in r²SCAN+rVV10 by our DFT code.", "cubic_cell_side_angstrom": 11.51, "positions_angstrom": {"Hf": [[4.9, 2.54, 3.63], [2.23, 3.69, 5.89], [9.99, 1.14, 2.03], [7.36, 8.34, 8.33], [4.14, 9.45, 7.55], [10.93, 3.99, 7.33], [1.51, 0.76, 10.83], [11.08, 4.06, 3.17], [2.9, 3.72, 0.86], [6.01, 11.27, 9.41], [3.99, 11.12, 1.19], [5.25, 6.08, 5.95], [9.1, 10.29, 3.88], [1.14, 6.23, 0.52], [5.66, 2.98, 6.83], [8.46, 1.94, 8.28], [7.68, 5.09, 8.39], [10.72, 1.43, 5.41], [1.8, 9.22, 9.62], [6.14, 11.34, 5.91], [10.09, 7.34, 9.65]], "O": [[11.25, 1.0, 0.3], [3.11, 6.07, 1.15], [6.31, 9.92, 7.45], [5.1, 9.56, 1.44], [5.63, 4.76, 7.9], [9.55, 5.31, 3.39], [7.78, 3.44, 7.03], [0.71, 2.44, 6.53], [10.76, 6.0, 11.01], [9.74, 3.12, 1.68], [7.82, 3.56, 9.67], [7.91, 0.62, 9.71], [0.61, 0.01, 5.47], [9.13, 0.96, 4.04], [9.17, 8.94, 8.44], [2.54, 1.67, 0.84], [3.14, 2.3, 4.8], [2.13, 9.67, 7.44], [9.51, 0.77, 6.97], [3.74, 2.79, 7.26], [1.91, 2.04, 9.51], [1.24, 4.73, 7.6], [0.98, 4.62, 4.57], [11.37, 2.09, 3.5], [0.87, 4.37, 1.7], [9.75, 5.55, 8.03], [10.28, 2.75, 8.73], [5.7, 4.14, 5.18], [0.57, 10.89, 9.51], [3.36, 5.36, 5.97], [4.53, 0.9, 2.62], [6.68, 7.22, 1.15], [5.43, 0.29, 11.21], [4.17, 11.15, 8.69], [4.58, 3.81, 11.4], [4.33, 7.82, 6.45], [1.62, 8.0, 11.2], [1.3, 7.73, 5.04], [8.49, 0.3, 1.07], [2.5, 10.41, 2.41], [6.43, 9.32, 9.91], [1.73, 4.59, 10.88], [9.88, 9.31, 5.3], [6.4, 1.16, 7.69], [10.13, 3.46, 5.55], [7.95, 6.79, 9.57], [10.74, 10.85, 2.72], [5.17, 6.55, 4.04], [7.13, 10.39, 4.54], [0.28, 7.08, 2.13], [2.64, 10.56, 11.12], [7.01, 6.81, 7.0], [3.65, 3.88, 2.72], [4.29, 10.73, 5.83], [0.28, 8.05, 8.8], [6.45, 3.17, 2.52], [9.79, 8.62, 11.16], [6.03, 1.67, 5.17], [3.56, 8.28, 9.15], [8.65, 8.76, 2.73]], "Sr": [[2.58, 6.19, 3.6], [11.02, 10.02, 7.19], [1.95, 7.0, 7.14], [9.09, 6.72, 1.36], [8.03, 3.44, 4.34], [3.32, 4.1, 9.18], [1.92, 1.09, 3.2], [2.22, 9.8, 4.78], [6.87, 2.22, 0.29], [0.53, 9.39, 1.43], [7.44, 9.58, 0.62], [2.32, 0.78, 7.42], [4.51, 7.81, 11.39], [5.55, 5.29, 1.86], [6.2, 8.49, 3.31], [9.82, 10.95, 10.44], [10.63, 7.22, 4.44], [10.92, 3.54, 10.99]]}}, "density": {"method": "The volume that VASP's r²SCAN+rVV10 gave after the learned potential's quench.", "known_error": "It was 4% from the measured density (root mean square) in 45 oxide glasses and dense films.", "g_per_cm3": 6.84}, "thermal_conductivity": {"method": "Calculated by the harmonic theory of Allen and Feldman, in r²SCAN+rVV10 without spin, by our plane-wave PAW DFT code. That relaxed the cell's atoms again at its volume, to 0.003 eV/Å, and found its force constants by perturbation theory, at 500 eV and Γ. They were interpolated to 4×4×4 wavevectors, with the long-ranged forces of the Born charges. A mode's diffusivity sums its couplings to the others by the heat flux, and we gave that sum's delta function a Gaussian's standard deviation of 0.92 meV, which is four spacings of the lower half of the modes. The modes have Bose–Einstein statistics, and the structure is frozen at every temperature. Anharmonicity, the long free paths of sound waves, any electrons' heat and a film's interfaces are left out.", "known_error": "It usually reads low, and it failed its check on films. For about 55 bulk oxide glasses at room temperature, it gave a median 0.8 of the measured value, and 0.65 to 1.1 for eight in ten. About a quarter of those were measured as diffusivities, which we multiplied by our own heat capacities. For 19 oxide and nitride films the median was 0.8 too, but that range was 0.5 to 1.6, and it predicted the changes between one laboratory's films no better than assuming none. In–Zn and In–Ga–Zn oxides read 0.45 to 0.75, and no oxide of Hf or Zr could be checked. Other temperatures are nearly unchecked, and the cold values can be much lower still, as Si₃N₄'s was at 100 K.", "at_300_k_w_per_m_k": 0.659, "along_x_y_and_z_at_300_k_w_per_m_k": [0.629, 0.714, 0.634], "by_temperature_w_per_m_k": {"100 K": 0.38, "150 K": 0.492, "200 K": 0.569, "250 K": 0.622, "300 K": 0.659, "400 K": 0.704, "500 K": 0.728, "600 K": 0.743}}, "dielectric_response": {"method": "Perturbation theory in r²SCAN+rVV10 by our DFT code, on a shifted 2×2×2 mesh, with the ions' part from the harmonic modes at Γ. One soft mode can dominate that part in a cell.", "known_error": "These weren't themselves checked against measurements. In 356 oxide cells both constants were a median 2% above those of a method in VASP, whose static constant erred by about 25% against measured oxides. That one was 1.6 to 1.8 times too high for five of nine films with much La or Zr, and only 0.4 to 0.6 of the four highest measured constants, those of Nb₂O₅, SrTa₂O₆, LaLuO₃ and a bismuth borate.", "electronic_dielectric_constant": 3.61, "static_dielectric_constant": 14.5, "mean_born_charges_e": {"Hf": 4.53, "O": -2.34, "Sr": 2.5}}, "run_times": ["r²SCAN+rVV10 relaxation, perturbation theory with a field and Allen–Feldman sums in our DFT code (99 atoms): 796 s on 16 vCPUs (AMD EPYC)."]}